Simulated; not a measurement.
{"series": "Core levels after adsorption of butyl compounds, BuX, on amorphous SiO₂ with 4.1 OH per nm²", "what_changes": "the head group X", "about": "These values are gathered from the members' own records, and the series may have further members that aren't given here. A pair of members is compared in the methods that have both. The methods disagree on it if two put it in opposite orders, each by more than any stated margin, and it's otherwise too close to tell if one is within that margin. Signs are counted likewise. A percentage is null where the mean size is within the margin. Agreement between methods doesn't show that they're right.", "quantities": [{"quantity": "shift of the named atom's line from the free molecule's, in eV", "methods_and_checks": ["Plane-wave PAW DFT in VASP 6.6.1, as the difference of total energies with and without a core hole, corrected on a surface for the hole's periodic images. Each functional takes the same structure, which r²SCAN+rVV10 in our DFT code relaxed, mostly from a learned potential's proposal. Each element's binding energies are tied to one measured line, so the functionals' agreement on their size shows little, and it's their changes between members that test them. The runs have a frozen core, and on our test molecules r²SCAN's 2p shifts of Al, Si, P and S were on average 6 to 7% larger than all-electron PySCF's, by up to 0.6 eV, and some metals' were off by as large a share or more. A small shift whose initial- and final-state parts nearly cancel can be off by a larger one. A member with unlike atoms of an element gives the sort that its note names. Unless the quantity names an element, that atom can be of another element from one member to the next, as the one that binds comes first. Outside metals each face has its own zero, its vacuum level, so a change of binding energy between faces includes that of their potentials, and spectra wouldn't show it as it stands. Members can differ in their site and coverage, and their own records have the known errors."], "members": [{"member": "BuNH2", "note": "1s of N in BuNH2 (which has no bond to the surface), bonded to 2 H and C; counted from free BuNH2's N bonded to 2 H and C; its sort is unchecked against measurements", "r²SCAN": 0.4, "HSE06": 0.37, "PBEsol": 0.34}, {"member": "BuOH", "note": "1s of O in BuOH (which has no bond to the surface), bonded to H and C; counted from free BuOH's O bonded to H and C; its sort is unchecked against measurements", "r²SCAN": -0.18, "HSE06": -0.19, "PBEsol": -0.23}, {"member": "BuSH", "note": "2p3/2 of S in BuSH (which has no bond to the surface), bonded to H and C; counted from free BuSH's S bonded to H and C; its sort is unchecked against measurements", "r²SCAN": 0.52, "HSE06": 0.53, "PBEsol": 0.5}, {"member": "BuPO3H2", "note": "2p3/2 of P in BuPO3H2 (which has no bond to the surface), bonded to 3 O and C; counted from free BuPO3H2's P bonded to 3 O and C; its sort is unchecked against measurements", "r²SCAN": 0.17, "HSE06": 0.16, "PBEsol": 0.11}], "agreement": {"margin": 0.1, "all methods": {"on_each_member's_sign": {"agree": 4, "disagree": 0}, "on_each_pair's_order": {"agree": 6, "disagree": 0}}, "HSE06 against r²SCAN": {"on_each_member's_sign": {"agree": 4, "disagree": 0}, "on_each_pair's_order": {"agree": 6, "disagree": 0}, "mean_difference": -0.01, "mean_absolute_difference_as_percent_of_the_mean_size": 4.7, "mean_absolute_difference_in_changes_between_members_as_percent_of_their_mean_size": 5.2}, "PBEsol against r²SCAN": {"on_each_member's_sign": {"agree": 4, "disagree": 0}, "on_each_pair's_order": {"agree": 6, "disagree": 0}, "mean_difference": -0.0475, "mean_absolute_difference_as_percent_of_the_mean_size": 15.0, "mean_absolute_difference_in_changes_between_members_as_percent_of_their_mean_size": 5.6}}}, {"quantity": "C 1s binding energy from the clean face's vacuum level, in eV", "methods_and_checks": ["Plane-wave PAW DFT in VASP 6.6.1, as the difference of total energies with and without a core hole, corrected on a surface for the hole's periodic images. Each functional takes the same structure, which r²SCAN+rVV10 in our DFT code relaxed, mostly from a learned potential's proposal. Each element's binding energies are tied to one measured line, so the functionals' agreement on their size shows little, and it's their changes between members that test them. The runs have a frozen core, and on our test molecules r²SCAN's 2p shifts of Al, Si, P and S were on average 6 to 7% larger than all-electron PySCF's, by up to 0.6 eV, and some metals' were off by as large a share or more. A small shift whose initial- and final-state parts nearly cancel can be off by a larger one. A member with unlike atoms of an element gives the sort that its note names. Unless the quantity names an element, that atom can be of another element from one member to the next, as the one that binds comes first. Outside metals each face has its own zero, its vacuum level, so a change of binding energy between faces includes that of their potentials, and spectra wouldn't show it as it stands. Members can differ in their site and coverage, and their own records have the known errors."], "members": [{"member": "BuNH2", "note": "1s of C in BuNH2 (which has no bond to the surface), bonded to 2 H, N and C; its sort is unchecked against measurements", "r²SCAN": 291.36, "HSE06": 291.4, "PBEsol": 291.34}, {"member": "BuOH", "note": "1s of C in BuOH (which has no bond to the surface), bonded to 2 H, O and C; its sort is unchecked against measurements", "r²SCAN": 291.94, "HSE06": 291.98, "PBEsol": 291.89}, {"member": "BuSH", "note": "1s of C in BuSH (which has no bond to the surface), bonded to 2 H, C and S; its sort is unchecked against measurements", "r²SCAN": 291.31, "HSE06": 291.33, "PBEsol": 291.29}, {"member": "BuPO3H2", "note": "1s of C in BuPO3H2 (which has no bond to the surface), bonded to 2 H, C and P; its sort is unchecked against measurements", "r²SCAN": 290.43, "HSE06": 290.49, "PBEsol": 290.45}], "agreement": {"margin": 0.1, "all methods": {"on_each_member's_sign": {"agree": 4, "disagree": 0}, "on_each_pair's_order": {"agree": 5, "disagree": 0, "too_close_to_tell": 1}}, "HSE06 against r²SCAN": {"on_each_member's_sign": {"agree": 4, "disagree": 0}, "on_each_pair's_order": {"agree": 5, "disagree": 0, "too_close_to_tell": 1}, "mean_difference": 0.04, "mean_absolute_difference_as_percent_of_the_mean_size": 0.0, "mean_absolute_difference_in_changes_between_members_as_percent_of_their_mean_size": 2.6}, "PBEsol against r²SCAN": {"on_each_member's_sign": {"agree": 4, "disagree": 0}, "on_each_pair's_order": {"agree": 5, "disagree": 0, "too_close_to_tell": 1}, "mean_difference": -0.0175, "mean_absolute_difference_as_percent_of_the_mean_size": 0.0, "mean_absolute_difference_in_changes_between_members_as_percent_of_their_mean_size": 4.6}}}, {"quantity": "O 1s binding energy from the clean face's vacuum level, in eV", "methods_and_checks": ["Plane-wave PAW DFT in VASP 6.6.1, as the difference of total energies with and without a core hole, corrected on a surface for the hole's periodic images. Each functional takes the same structure, which r²SCAN+rVV10 in our DFT code relaxed, mostly from a learned potential's proposal. Each element's binding energies are tied to one measured line, so the functionals' agreement on their size shows little, and it's their changes between members that test them. The runs have a frozen core, and on our test molecules r²SCAN's 2p shifts of Al, Si, P and S were on average 6 to 7% larger than all-electron PySCF's, by up to 0.6 eV, and some metals' were off by as large a share or more. A small shift whose initial- and final-state parts nearly cancel can be off by a larger one. A member with unlike atoms of an element gives the sort that its note names. Unless the quantity names an element, that atom can be of another element from one member to the next, as the one that binds comes first. Outside metals each face has its own zero, its vacuum level, so a change of binding energy between faces includes that of their potentials, and spectra wouldn't show it as it stands. Members can differ in their site and coverage, and their own records have the known errors."], "members": [{"member": "BuOH", "note": "1s of O in BuOH (which has no bond to the surface), bonded to H and C; its sort is unchecked against measurements", "r²SCAN": 538.46, "HSE06": 538.45, "PBEsol": 538.48}, {"member": "BuPO3H2", "note": "1s of O in BuPO3H2 (which has no bond to the surface), bonded to H and P; the mean of 1 at 538.83 and 1 at 539.52 in r²SCAN; its sort is unchecked against measurements", "r²SCAN": 539.18, "HSE06": 539.17, "PBEsol": 539.09}], "agreement": {"margin": 0.1, "all methods": {"on_each_member's_sign": {"agree": 2, "disagree": 0}, "on_each_pair's_order": {"agree": 1, "disagree": 0}}, "HSE06 against r²SCAN": {"on_each_member's_sign": {"agree": 2, "disagree": 0}, "on_each_pair's_order": {"agree": 1, "disagree": 0}, "mean_difference": -0.01, "mean_absolute_difference_as_percent_of_the_mean_size": 0.0, "mean_absolute_difference_in_changes_between_members_as_percent_of_their_mean_size": 0.0}, "PBEsol against r²SCAN": {"on_each_member's_sign": {"agree": 2, "disagree": 0}, "on_each_pair's_order": {"agree": 1, "disagree": 0}, "mean_difference": -0.035, "mean_absolute_difference_as_percent_of_the_mean_size": 0.0, "mean_absolute_difference_in_changes_between_members_as_percent_of_their_mean_size": 15.3}}}]}